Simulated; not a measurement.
{"formula": "BaAgNiF6", "space_group": "C2", "property": "phonon spectrum", "method": {"name": "harmonic phonons by finite displacements in r²SCAN+U", "program": "Our DFT code for the forces and phonopy 4.13 for the interpolation, with our own scripts for the force constants and sums", "known_error": "In our tests of r²SCAN, 11 of 136 crystals with a measured structure had an imaginary mode, and in 7 crystals whose lowest mode was at 20i to 73i cm⁻¹, VASP's lay within 9 cm⁻¹ of it."}, "notes": ["The force constants are from frozen waves at 6 distinct wavevectors, on a superlattice that is at least 11 Å across.", "The LO–TO splitting is from Born charges and ε∞ found by perturbation theory in our DFT code with PBEsol+U, on the crystal as relaxed in PBEsol+U, with a U of 5 eV on Ag and 6.2 eV on Ni, so the longitudinal modes and the highest frequency are less sure than the rest.", "The optical frequencies at Γ are without the shift of the longitudinal modes.", "The zone's boundary is listed only where a wave doubles the cell.", "The dispersion's lines are in the reciprocal axes of the conventional cell, and run from Γ up to the wave that doubles the primitive cell. A point with * is interpolated, which is least sure for the lowest branches, and can make a real mode imaginary. At ζ = 0 the longitudinal modes have their shift for that direction.", "A negative frequency is an imaginary one.", "Wavevectors q are in the reciprocal axes of the conventional cell. After ≡ comes the shortest equivalent one.", "The remaining notes are on the crystal's structure and ground state.", "r²SCAN+U can choose the wrong magnetic order, or give one to a crystal that really has none."], "caution": "Some of these results are doubtful; see the notes after them.", "structure": {"cell": {"a": 5.734, "b": 9.434, "c": 5.534, "beta": 91.91}, "sites": [["Ag", "2a", 0, 0, 0], ["Ba", "2b", 0, 0.3292, 0.5], ["Ni", "2a", 0, 0.6629, 0], ["F", "4c", 0.1307, 0.8257, 0.2051], ["F", "4c", 0.1453, 0.5272, 0.2281], ["F", "4c", 0.1995, 0.1581, 0.1872]], "relaxed_in": "r²SCAN+U (U = 2.4 eV on Ni)", "starting_structure": "a calculated one from the Alexandria database"}, "values": {"has_imaginary_modes": true, "most_imaginary_frequency_cm-1": -41, "most_imaginary_at": "q = (1, 0, 1/2) ≡ (0, 1, 1/2)", "highest_frequency_cm-1": 475, "optical_frequencies_at_gamma_cm-1": [39, 84, 96, 99, 113, 121, 154, 158, 184, 188, 206, 212, 240, 241, 259, 292, 293, 342, 358, 382, 383, 403, 410, 440], "highest_longitudinal_frequency_at_gamma_cm-1": 475, "frequencies_at_zone_boundary_cm-1": {"q = (1, 0, 1/2) ≡ (0, 1, 1/2)": [-41, 52, 66, 71, 84, 87, 107, 113, 118, 151, 154, 164, 191, 196, 214, 231, 254, 277, 290, 317, 368, 370, 384, 386, 409, 417, 435], "q = (1, 0, 0) ≡ (0, 1, 0)": [-34, 39, 59, 73, 76, 86, 113, 117, 123, 160, 165, 174, 180, 191, 209, 237, 251, 262, 298, 306, 345, 377, 386, 392, 403, 415, 465], "q = (1/2, 1/2, 0)": [2, 35, 64, 74, 80, 91, 94, 120, 135, 158, 160, 168, 186, 194, 220, 237, 257, 268, 292, 321, 345, 367, 386, 399, 406, 419, 447], "q = (1/2, 1/2, 1/2)": [4, 37, 52, 69, 74, 94, 105, 119, 135, 147, 159, 160, 196, 199, 220, 236, 254, 267, 301, 322, 340, 369, 381, 393, 404, 428, 435], "q = (0, 0, 1/2)": [60, 62, 64, 73, 76, 79, 111, 111, 123, 152, 156, 174, 189, 211, 213, 238, 240, 269, 295, 299, 344, 360, 382, 392, 406, 441, 461]}, "dispersion_cm-1": {"(ζ, 0, 0)": {"ζ = 0": [0, 0, 0, 45, 86, 96, 103, 121, 126, 158, 161, 184, 188, 210, 212, 240, 244, 276, 292, 301, 358, 363, 382, 400, 410, 435, 440], "ζ = 1/2*": [7, 39, 46, 66, 79, 94, 109, 120, 128, 158, 165, 167, 189, 198, 210, 236, 258, 269, 293, 319, 348, 365, 386, 398, 403, 425, 444], "ζ = 1": [-34, 39, 59, 73, 76, 86, 113, 117, 123, 160, 165, 174, 180, 191, 209, 237, 251, 262, 298, 306, 345, 377, 386, 392, 403, 415, 465]}, "(0, ζ, 0)": {"ζ = 0": [0, 0, 0, 39, 84, 99, 111, 113, 122, 154, 168, 185, 188, 206, 212, 241, 242, 259, 292, 293, 342, 373, 383, 403, 410, 420, 475], "ζ = 1/2*": [-23, 34, 57, 73, 74, 92, 94, 115, 119, 157, 167, 184, 188, 195, 210, 239, 247, 261, 297, 298, 344, 379, 379, 403, 407, 413, 470], "ζ = 1": [-34, 39, 59, 73, 76, 86, 113, 117, 123, 160, 165, 174, 180, 191, 209, 237, 251, 262, 298, 306, 345, 377, 386, 392, 403, 415, 465]}, "(0, 0, ζ)": {"ζ = 0": [0, 0, 0, 58, 92, 96, 100, 114, 121, 156, 158, 184, 199, 208, 212, 240, 242, 270, 292, 294, 344, 358, 382, 395, 410, 440, 461], "ζ = 1/4*": [35, 37, 50, 66, 88, 93, 101, 115, 117, 151, 161, 177, 195, 209, 213, 239, 241, 269, 293, 297, 343, 359, 381, 394, 408, 440, 461], "ζ = 1/2": [60, 62, 64, 73, 76, 79, 111, 111, 123, 152, 156, 174, 189, 211, 213, 238, 240, 269, 295, 299, 344, 360, 382, 392, 406, 441, 461]}}, "density_of_states": {"bin_width_cm-1": 25, "percent_of_modes": [2, 5, 7, 8, 7, 4, 9, 7, 5, 4, 6, 4, 3, 3, 4, 8, 6, 4, 1], "percent_imaginary": 1.1}, "mean_frequency_cm-1": null, "zero_point_energy_meV_per_atom": null, "vibrational_entropy_J_per_K_mol_atoms": null, "isochoric_heat_capacity_J_per_K_mol_atoms": null}, "ground_state": {"method": "r²SCAN+U", "program": "our DFT code", "energy_above_hull_meV_per_atom": 63, "magnetic_order": "antiferromagnetic", "kind_of_order_is_decided_in_this_method": false}, "notes_on_the_results": {"notes": ["There are imaginary modes at 2 of the 6 wavevectors that were calculated. The lowest calculated mode is 41i cm⁻¹ at q = (1, 0, 1/2) ≡ (0, 1, 1/2). It has 52% of its kinetic energy on F, 29% on Ba and 11% on Ag. F moves furthest. So the crystal would distort at 0 K, unless zero-point motion prevents it. Heat can make such a structure stable, which harmonic phonons can't show.", "The sums over the modes don't count as values, since they need every mode to be real. With every imaginary mode, which is 1.1% of all, taken as a real one of the same size, the sums over the zone give a mean frequency of 220 cm⁻¹, a zero-point energy of 40.8 meV per atom, and at 298 K an entropy of 31.0 and a heat capacity of 22.2 J/(K·mol of atoms). The lowest gap in the spectrum runs from 138 to 145 cm⁻¹.", "The forces are those of its calculated antiferromagnetic order at 0 K.", "The remaining notes are on the crystal's structure and ground state.", "The magnetic order is undecided, since the lowest states are too close to rank with confidence.", "The crystal has moments on Ag, which has no U, and in our tests on such compounds the gap in r²SCAN+U was typically a third of HSE06's."]}, "run_times": {"this_property": ["Our DFT code, r²SCAN+U single point, 131 runs (spin-polarised): from 37 s (18 atoms, 180 k-points) to 4.2 min (36 atoms, 90 k-points) on 16 vCPUs, summing to 4.9 h.", "Our DFT code, PBEsol+U single point, 4 runs (18 atoms, spin-polarised): from 13 s (16 k-points, light settings) to 29 s (36 k-points) on 4 vCPUs (AMD EPYC), summing to 82 s.", "Our DFT code, PBEsol+U single point (18 atoms, 128 k-points, spin-polarised): 32 s on 16 vCPUs (AMD EPYC).", "Our DFT code, PBEsol+U search for the lowest filling of the orbitals, 2 runs (18 atoms, 8 k-points, spin-polarised, light settings): 8 to 42 s each on 4 vCPUs (AMD EPYC).", "Our DFT code, PBEsol+U relaxation (18 atoms, 36 k-points, spin-polarised, 6 steps): 20 s on 16 vCPUs (AMD EPYC).", "Our DFT code, PBEsol+U single point with band energies, 2 runs (18 atoms, 128 k-points, spin-polarised): 32 s (bands at 38 k-points) and 48 s (bands at 98 k-points) on 16 vCPUs (AMD EPYC).", "Our DFT code, PBEsol+U DFPT permittivity and Born charges with their ground state (18 atoms, 60 k-points, further k-points of its own for the field's response, spin-polarised): 59 s on 16 vCPUs (AMD EPYC).", "phonopy, phonon spectrum and thermal properties from given force constants (9 atoms): 3 s on 4 vCPUs (Intel Xeon).", "phonopy, phonon density of states from given force constants (9 atoms): 3 s on 4 vCPUs (Intel Xeon).", "phonopy, phonon dispersion from given force constants (9 atoms): 2 s on 4 vCPUs (Intel Xeon).", "Together these used 79 vCPU-hours."]}}